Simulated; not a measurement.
{"formula": "NpCu2Ge2", "space_group": "I4/mmm", "property": "magnetic ground state among collinear orders", "method": {"name": "r²SCAN", "program": "dft", "known_error": "On compounds of Ce, Yb and the actinides in our tests, it told rightly whether a magnet has a net moment or is an antiferromagnet in 29 of 41, and gave moments to 30 of 43 that have no magnetic order."}, "notes": ["The moments are spins alone, and a site's is that within a sphere whose radius is about 0.4 of its atom's shortest bond.", "A partly filled 5f shell has several states in r²SCAN, and a calculation can end in one that is up to 0.1 eV per atom above the lowest, with another gap and another ranking of the magnetic orders. In our tests, r²SCAN's volumes for metals with moments on uranium, plutonium or americium ran from 6% too small to 15% too large.", "The moments on neptunium are the spins alone, without the orbital moment, which opposes the spin and is usually as large or larger. The real moments on neptunium, and their order, may be quite different, and in many such metals they vanish.", "The fillings of the 5f orbitals in these states weren't compared, so some of the difference between them may not be a coupling of the spins.", "DFT can miss strong correlation in the 5f bands of neptunium, so the real states at the Fermi level may be quite different.", "r²SCAN can give a metal moments that are too large, or that the real one lacks, and can choose the wrong order."], "caution": "Some of these results are doubtful; see the notes after them.", "values": {"magnetic_order": "antiferromagnetic", "kind_of_order_is_decided_in_this_method": true, "net_moment_μB_per_formula_unit": 0.0, "site_moments_μB": {"Np": [3.76, -3.76]}, "with_spin_orbit": {"sizes_of_spin_moments_μB": {"Np": 3.54}}, "without_it_on_the_same_k_points": {"sizes_of_spin_moments_μB": {"Np": 3.73}}, "list_of_orders_from_another_structure_or_filling": [{"order": "the ground state's order (spins opposed in half of the Np–Np pairs at 4.08 Å and half at 5.86 Å)", "energy_meV_per_magnetic_atom": -337}, {"order": "spins opposed in all of the Np–Np pairs at 4.08 Å and half at 5.86 Å", "energy_meV_per_magnetic_atom": -218}, {"order": "spins opposed in none of the Np–Np pairs at 4.08 Å and all at 5.86 Å", "energy_meV_per_magnetic_atom": -21}, {"order": "parallel spins", "energy_meV_per_magnetic_atom": 0}]}, "structure": {"cell": {"a": 4.09, "c": 10.265}, "sites": [["Np", "2a", 0, 0, 0], ["Cu", "4d", 0, 0.5, 0.25], ["Ge", "4e", 0, 0, 0.3784]], "relaxed_in": "r²SCAN", "starting_structure": "a calculated one from the Materials Project"}, "ground_state": {"method": "r²SCAN", "program": "dft", "energy_above_hull_meV_per_atom": 0}, "notes_on_the_results": {"notes": ["The values with spin–orbit coupling rest on a further run, with no atom moved and the spins started along c. All the others leave it out. ", "By their coarse meshes of k-points, the list's energies can be several meV off.", "The runs in the list of orders had another structure, spin state or filling of the orbitals than the ground state, so their energies don't measure the coupling of its spins.", "Spins are opposed in half of the Np–Np pairs at 4.09 Å and in all at 5.78 Å. The spins form alternating (101) layers, 3.8 Å apart.", "This is the lowest state found from four collinear starts. The list's distances and energies, per Np, are from rougher runs with fewer k-points, on the structure to which parallel spins first relaxed. With the two compared states relaxed and with the full k-points, this state lies 149 meV per Np below parallel spins.", "Parallel spins gain 200 meV per Np by a distortion that changes the crystal's symmetry, to which an opposed order led, and the comparison allows for that. Much of that gain may come from another filling of the f orbitals, and not from the atoms' moves.", "In its magnetic order, a distortion shifts atoms by up to 0.02 Å, which is averaged out in the structure that is given."]}}